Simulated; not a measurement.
{"formula": "Ta4AlC3", "space_group": "P6_3/mmc", "property": "relaxed structure and ground state", "method": {"name": "BEEF-vdW", "program": "VASP 6.6.1", "in_general": "The crystal is relaxed with density functional theory in VASP, a plane-wave PAW code, using BEEF-vdW, a nonlocal van der Waals functional that was trained on molecules, solids and surfaces, with spin. DFT starts from a learned potential's guess (PET-MAD or PET-OMat) where that lies near the starting structure, and from the starting structure too where the guess goes far. A few collinear magnetic orders are tried wherever a moment survives, and the relaxation keeps the starting symmetry unless such an order lowers it. All this is at 0 K, for perfectly ordered crystals, without zero-point energy, spin–orbit coupling or a Hubbard U. VASP gives the energies, forces and stresses, and our own optimiser moves the atoms and the cell, with the stress corrected for the finite cutoff.", "caveats": ["Two forms have this group. This is β, with some Ta in trigonal prisms of C, and α is calculated apart."]}, "values": {"volume_Å3_per_atom": 12.85, "density_g_per_cm3": 12.71, "formation_energy_eV_per_atom": -0.494, "band_gap_eV": 0.0, "magnetic_order": "none"}, "structure": {"cell": {"a": 3.099, "c": 24.718}, "sites": [["Ta", "4f", "1/3", "2/3", 0.0547], ["Ta", "4f", "1/3", "2/3", 0.6593], ["Al", "2c", "1/3", "2/3", 0.25], ["C", "2a", 0, 0, 0], ["C", "4e", 0, 0, 0.1102]], "relaxed_in": "BEEF-vdW", "starting_structure": "a calculated one from the Materials Project", "before_relaxation": {"space_group": "P6_3/mmc", "cell": {"a": 3.108, "c": 24.682}, "sites": [["Ta", "4f", "1/3", "2/3", 0.0546], ["Ta", "4f", "1/3", "2/3", 0.6592], ["Al", "2c", "1/3", "2/3", 0.25], ["C", "2a", 0, 0, 0], ["C", "4e", 0, 0, 0.1103]]}}, "notes_on_the_results": {"notes": ["Relaxed Ta₄AlC₃: space group P6_3/mmc, 16 atoms in the primitive cell, 12.85 Å³ per atom, 12.71 g/cm³", "Neighbours: Ta1 has 6 C (3 at 2.24 and 3 at 2.26 Å) and 12 Ta (6 at 3.10, 3 at 3.15 and 3 at 3.24 Å) [TaC₆ trigonal prism]. Ta2 has 3 C at 2.16 Å, 3 Al at 2.87 Å and 9 Ta (6 at 3.10 and 3 at 3.15 Å). Al has 6 Ta at 2.87 Å and 6 Al at 3.10 Å [anticuboctahedron]. C1 has 6 Ta at 2.24 Å. C2 has 6 Ta (3 at 2.16 and 3 at 2.26 Å).", "Formation energy: −0.494 eV per atom, from bcc Ta (space group Im-3m), fcc Al (space group Fm-3m) and graphite (space group P6_3/mmc).", "Magnetism: no moments. No lower state came from starting with parallel spins.", "Band gap (BEEF-vdW): none, so it is a metal. Its electrons could fill whole bands, but these overlap the next by at least 1.58 eV. The density of states at the Fermi level, averaged over about 0.1 eV, is 0.28 per eV per atom."]}, "run_times": {"this_calculation": ["The learned potential PET-MAD, first guess at the structure, which DFT may not use (16 atoms): 8 s on 4 vCPUs (AMD EPYC).", "VASP, BEEF-vdW single point, 4 runs (16 atoms): from 40 s (36 k-points, spin-polarised, light settings) to 2.8 min (338 k-points) on 32 vCPUs, summing to 6.8 min.", "The learned potential PET-OMat, finite-difference Hessian to precondition DFT's relaxation, 2 runs (16 atoms): 9 s each on 4 vCPUs (AMD EPYC).", "VASP, BEEF-vdW relaxation, 2 runs (16 atoms): 5.0 min (338 k-points, 3 steps) and 6.8 min (200 k-points, 4 steps) on 32 vCPUs.", "VASP, BEEF-vdW single point with band energies (16 atoms, 338 k-points, bands at 90 k-points): 7.8 min on 32 vCPUs (Intel Xeon).", "Together these used 14 vCPU-hours."]}}